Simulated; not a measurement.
{"material": "amorphous SiO₂/largely crystalline HfO₂ with an oxide layer of 50% V and 50% Y, at 3.6×10¹⁴ cations/cm²", "family": "thinner and thicker dipole layers between amorphous silica and largely crystalline hafnia", "design": {"dopant": "V", "codopant": "Y", "share": 50, "cations": 4}, "added_cations_1e14_per_cm2": {"V": 1.81, "Y": 1.81}, "method": "Learned potentials made this structure. NEP89 quenched the two films, and PET-MAD relaxed them, and then, with every mass set to 25 u, melted the middle of the stack at 5000 K, held it at 3200 K for 4.5 ps, cooled it to 1400 K in 9 ps and then to 100 K, and relaxed it. r²SCAN at 500 eV (PAW, Γ point, dipole correction) then relaxed it for up to 12 steps, towards 0.12 eV/Å. Atoms tagged 0 stayed where the potentials put them, and those tagged 2 moved as one body. The undoped stacks' and crystalline oxides' values were calculated beforehand in the DFT code, with the same PAW files. A threshold shift is the vacuum step of a blank, which is the same stack with a layer of HfO₂, less this stack's. The blank's layer has as many cations as this one. What HSE06 adds to the blank is taken from a blank with eight. No cell was tested for whether bonds still join the silica to the hafnia.", "check_against_measurements": "At this dose the method failed its check. With La, Al and Y, mean shifts from the blank were 0.165 V off, where predicting no shift gives 0.166, though the three came out in the measured order. From the stack with no layer, which wasn't the check's zero, they were 0.05 V off. The measured values were interpolated or scaled from other doses, and the other elements and quantities are unchecked at this one. No measured shift was compared for V. Measured with Y alone, in other stacks: −0.14 V for 0.1 nm of its oxide, and −0.22 V for 0.7 nm (Zheng et al., IEEE Transactions on Electron Devices, 2022).", "limits": "There is no silicon channel, gate metal or fixed charge, and the layer was put at the interface by hand. The potentials have no explicit long-range electrostatics. PET-MAD's energies favour large dipoles more than r²SCAN's do, so it probably exaggerates differences between layers. The slab's free faces can set its gap. The melt's height is fixed by an assumed volume for each oxide, which the added thickness mostly repeats.", "note": "This is one small glass. Its step scatters from glass to glass by 0.6 to 1.2 V, depending on the layer, so only the mean of many is a prediction. A state's shares are as the DFT code divides it among the atoms, and another division would give other shares.", "zero_of_the_shifts": "The blank only adds HfO₂ to HfO₂, which should shift nothing, yet its vacuum step lies 0.21 ± 0.05 V from that of the stack with no layer, for an unknown cause. So the zero of these shifts is unsure by about that much, and those from the blank were mostly more negative than the measured ones. This layer's mean shift is negative from the blank and positive from the stack with no layer, so the calculation doesn't show which way it moves a threshold.", "threshold_shift_of_all_cells_V": {"mean": -0.202, "standard_error": 0.075, "cells": 128, "mean_from_the_stack_with_no_layer": 0.011}, "r2SCAN": {"vacuum_step_hafnia_less_silica_eV": -0.661, "slab_gap_eV": 2.683, "highest_filled_state_shares": {"O": 0.95, "Si": 0.01, "Hf": 0.04, "Y": 0.0, "V": 0.0}, "lowest_empty_state_shares": {"O": 0.27, "Si": 0.0, "Hf": 0.03, "Y": 0.0, "V": 0.69}, "threshold_shift_V": -0.1, "largest_force_left_eV_per_angstrom": 0.076, "dopants": {"V": {"effective_coordination_number": 3.97, "oxygen_bond_angstrom": 1.729, "share_of_its_oxygens_on_Si": 0.25, "share_of_its_oxygens_on_Hf": 0.5}, "Y": {"effective_coordination_number": 5.16, "oxygen_bond_angstrom": 2.245, "share_of_its_oxygens_on_Si": 0.4, "share_of_its_oxygens_on_Hf": 0.6}}, "Si_O_Si_bridges": 42, "oxygens_on_one_Si": 11, "O_O_bonds": 0}, "structure_from_the_learned_potentials": {"cell_angstrom": [10.5, 10.5, 28.0], "elements": "O Si O O O Si Si Si Si O O Si O O Si O O Si O O O Si O O O O O Si Si Si O O O O O Si O Si O Si O O O Si Si O O O Si Si O O Si O Si O O O O O O Si O O Si O O O O O O Si Hf O O Hf O Hf O Hf O O Hf O Hf O O O O O Hf Hf Hf O O Hf O O O Hf O Hf O Hf O O O O Hf Hf Hf Hf O Hf O O O Hf O O O O O Hf O Hf O O O O Hf O O O O Hf O O O O O Hf O O O O Y O O V O O Y O V O", "tags": "000101101000011110101101111000110100010111000001100111101000011001010111222211211122221111112221221122221111221112222112212122111112211121222211111111111111", "positions_angstrom": [[9.705, 2.914, 5.312], [5.353, 4.503, 6.723], [2.316, 9.972, 5.837], [5.986, 3.72, 10.73], [0.91, 6.389, 7.652], [8.927, 9.719, 10.969], [6.281, 9.432, 10.726], [0.956, 6.766, 6.053], [2.173, 7.274, 11.655], [6.154, 0.969, 7.918], [7.594, 1.298, 5.75], [10.492, 2.656, 8.462], [0.578, 3.699, 7.367], [9.332, 9.959, 12.511], [4.836, 2.59, 11.167], [1.551, 7.2, 10.144], [2.175, 10.006, 10.061], [9.18, 1.547, 6.089], [4.795, 10.104, 10.325], [6.654, 5.392, 6.343], [0.931, 4.21, 11.748], [3.284, 9.844, 11.173], [1.204, 1.643, 8.84], [0.246, 0.47, 14.501], [5.74, 1.436, 15.092], [7.486, 0.003, 10.729], [8.766, 4.033, 12.026], [7.882, 5.614, 7.349], [3.874, 9.891, 6.373], [2.011, 6.292, 8.838], [8.625, 8.155, 10.453], [6.606, 6.191, 10.118], [5.508, 2.968, 6.206], [2.97, 5.856, 11.922], [10.183, 0.298, 5.739], [0.75, 9.684, 6.302], [4.953, 0.424, 5.671], [7.457, 7.462, 9.508], [9.308, 1.839, 7.687], [2.392, 4.508, 11.144], [10.056, 10.396, 10.056], [3.442, 3.372, 11.458], [0.666, 5.363, 5.23], [6.073, 1.426, 6.353], [3.725, 6.947, 6.536], [9.153, 5.271, 6.504], [5.13, 4.514, 8.344], [2.259, 4.841, 9.539], [10.1, 3.309, 11.476], [10.303, 4.247, 6.046], [4.221, 5.457, 6.078], [9.937, 3.232, 9.853], [0.926, 0.089, 9.245], [1.297, 7.73, 12.888], [6.326, 4.686, 9.487], [3.804, 10.355, 7.937], [10.342, 1.868, 12.171], [2.442, 7.147, 5.6], [4.506, 8.368, 6.298], [0.769, 9.697, 7.935], [0.193, 8.203, 5.836], [5.768, 8.328, 15.871], [6.183, 8.543, 11.984], [7.91, 7.113, 7.999], [4.909, 0.551, 8.887], [3.495, 8.278, 11.586], [7.689, 4.542, 8.57], [4.522, 1.882, 9.693], [3.37, 6.848, 8.132], [3.035, 0.268, 12.385], [6.378, 8.65, 9.302], [9.744, 0.849, 13.318], [0.834, 6.647, 22.331], [0.826, 2.645, 20.763], [0.834, 5.17, 20.947], [4.332, 1.393, 22.344], [2.487, 4.008, 19.086], [0.959, 8.206, 18.524], [2.584, 5.497, 22.764], [0.832, 2.779, 18.403], [2.579, 1.684, 17.874], [6.115, 3.829, 19.038], [6.081, 4.056, 21.237], [6.084, 0.245, 22.77], [0.83, 1.39, 22.343], [7.83, 10.424, 20.949], [6.264, 9.167, 19.144], [9.136, 4.782, 14.688], [0.582, 6.404, 17.846], [2.754, 9.664, 14.857], [1.559, 0.63, 16.054], [4.138, 2.769, 18.523], [7.832, 6.646, 22.334], [4.329, 7.894, 20.756], [0.832, 10.425, 20.942], [9.868, 5.655, 16.376], [2.581, 2.687, 22.718], [7.827, 2.646, 20.758], [0.115, 1.463, 17.209], [2.452, 5.348, 17.179], [6.084, 7.936, 22.711], [7.831, 1.395, 22.342], [4.333, 10.421, 20.955], [2.582, 4.055, 21.242], [9.547, 3.656, 19.071], [4.16, 4.214, 17.061], [2.651, 9.223, 19.174], [5.59, 6.752, 15.506], [6.082, 9.308, 21.239], [9.581, 9.311, 21.228], [4.352, 8.11, 18.689], [1.44, 8.067, 14.92], [5.468, 1.42, 18.003], [4.333, 6.641, 22.339], [2.576, 7.939, 22.709], [9.574, 2.691, 22.72], [7.828, 7.896, 20.749], [7.822, 2.737, 18.633], [2.452, 6.495, 15.536], [9.583, 5.501, 22.761], [4.331, 5.17, 20.948], [5.871, 6.702, 18.432], [9.582, 7.942, 22.699], [4.102, 0.581, 14.068], [4.329, 2.642, 20.758], [2.581, 9.307, 21.234], [7.212, 6.15, 13.151], [7.52, 3.164, 16.64], [8.237, 5.981, 17.498], [0.834, 4.14, 16.827], [6.672, 10.487, 17.585], [9.583, 0.247, 22.759], [6.082, 5.495, 22.762], [9.512, 8.653, 18.983], [1.157, 9.17, 16.781], [7.718, 7.624, 18.573], [2.577, 0.244, 22.762], [5.182, 1.665, 12.404], [7.832, 5.174, 20.946], [0.834, 7.896, 20.745], [6.079, 2.687, 22.713], [9.58, 4.058, 21.243], [2.949, 6.818, 18.378], [10.175, 7.263, 15.382], [8.079, 0.837, 18.602], [2.914, 1.727, 15.043], [5.298, 7.156, 13.228], [5.476, 9.069, 14.46], [7.896, 0.618, 16.051], [7.938, 4.671, 13.488], [8.405, 1.679, 13.817], [7.208, 8.547, 16.711], [6.186, 5.06, 16.886], [6.733, 3.799, 14.267], [7.328, 1.942, 15.207], [4.796, 9.084, 16.958]]}, "structure_after_r2SCAN": {"cell_angstrom": [10.5, 10.5, 28.0], "elements": "O Si O O O Si Si Si Si O O Si O O Si O O Si O O O Si O O O O O Si Si Si O O O O O Si O Si O Si O O O Si Si O O O Si Si O O Si O Si O O O O O O Si O O Si O O O O O O Si Hf O O Hf O Hf O Hf O O Hf O Hf O O O O O Hf Hf Hf O O Hf O O O Hf O Hf O Hf O O O O Hf Hf Hf Hf O Hf O O O Hf O O O O O Hf O Hf O O O O Hf O O O O Hf O O O O O Hf O O O O Y O O V O O Y O V O", "tags": "000101101000011110101101111000110100010111000001100111101000011001010111222211211122221111112221221122221111221112222112212122111112211121222211111111111111", "positions_angstrom": [[9.705, 2.914, 5.312], [5.353, 4.503, 6.723], [2.316, 9.972, 5.837], [6.047, 3.688, 10.705], [0.91, 6.389, 7.652], [8.89, 9.728, 10.941], [6.242, 9.41, 10.716], [0.956, 6.766, 6.053], [2.087, 7.346, 11.611], [6.154, 0.969, 7.918], [7.594, 1.298, 5.75], [10.492, 2.656, 8.462], [0.578, 3.699, 7.367], [9.329, 9.992, 12.468], [4.872, 2.605, 11.166], [1.523, 7.231, 10.093], [2.126, 9.999, 10.058], [9.18, 1.547, 6.089], [4.764, 10.096, 10.314], [6.654, 5.392, 6.343], [0.966, 4.222, 11.749], [3.243, 9.913, 11.164], [1.204, 1.643, 8.84], [0.208, 0.632, 14.399], [5.794, 1.26, 15.285], [7.436, -0.007, 10.737], [8.81, 4.178, 11.973], [7.882, 5.614, 7.349], [3.874, 9.891, 6.373], [2.011, 6.292, 8.838], [8.597, 8.162, 10.442], [6.567, 6.2, 10.077], [5.508, 2.968, 6.206], [2.918, 5.948, 11.926], [10.183, 0.298, 5.739], [0.75, 9.684, 6.302], [4.953, 0.424, 5.671], [7.431, 7.469, 9.495], [9.308, 1.839, 7.687], [2.421, 4.553, 11.164], [9.991, 10.418, 10.0], [3.532, 3.476, 11.478], [0.666, 5.363, 5.23], [6.073, 1.426, 6.353], [3.725, 6.947, 6.536], [9.153, 5.271, 6.504], [5.13, 4.514, 8.344], [2.284, 4.861, 9.556], [10.103, 3.388, 11.431], [10.303, 4.247, 6.046], [4.221, 5.457, 6.078], [9.955, 3.317, 9.811], [0.89, 0.095, 9.24], [1.133, 7.839, 12.756], [6.329, 4.686, 9.477], [3.804, 10.355, 7.937], [10.302, 1.917, 12.057], [2.442, 7.147, 5.6], [4.506, 8.368, 6.298], [0.769, 9.697, 7.935], [0.193, 8.203, 5.836], [5.616, 8.605, 15.688], [6.135, 8.466, 11.924], [7.91, 7.113, 7.999], [4.909, 0.551, 8.887], [3.414, 8.352, 11.616], [7.689, 4.542, 8.57], [4.518, 1.879, 9.706], [3.37, 6.848, 8.132], [3.02, 0.418, 12.308], [6.36, 8.665, 9.269], [9.69, 0.927, 13.214], [0.659, 7.005, 22.128], [0.65, 3.002, 20.56], [0.659, 5.528, 20.744], [4.157, 1.751, 22.14], [2.317, 4.341, 18.886], [0.805, 8.445, 18.358], [2.408, 5.854, 22.56], [0.679, 3.057, 18.223], [2.462, 1.949, 17.784], [5.952, 4.213, 18.861], [5.906, 4.414, 21.034], [5.909, 0.602, 22.566], [0.655, 1.748, 22.14], [7.655, 10.781, 20.746], [6.084, 9.551, 18.909], [8.772, 4.959, 14.675], [0.44, 6.622, 17.715], [2.639, 9.793, 14.691], [1.498, 0.813, 15.962], [3.984, 3.082, 18.362], [7.657, 7.004, 22.13], [4.153, 8.251, 20.552], [0.657, 10.783, 20.738], [9.686, 5.85, 16.29], [2.406, 3.044, 22.514], [7.652, 3.004, 20.554], [0.048, 1.692, 17.047], [2.31, 5.629, 17.007], [5.909, 8.294, 22.508], [7.656, 1.752, 22.138], [4.158, 10.779, 20.751], [2.407, 4.412, 21.038], [9.367, 3.942, 18.824], [4.017, 4.503, 16.879], [2.465, 9.554, 18.968], [5.448, 7.015, 15.393], [5.906, 9.666, 21.036], [9.406, 9.668, 21.024], [4.182, 8.476, 18.488], [1.286, 8.261, 14.771], [5.4, 1.771, 18.014], [4.157, 6.998, 22.135], [2.4, 8.297, 22.505], [9.399, 3.048, 22.516], [7.652, 8.254, 20.545], [7.617, 2.998, 18.466], [2.378, 6.739, 15.328], [9.408, 5.859, 22.558], [4.156, 5.528, 20.745], [5.705, 7.077, 18.272], [9.407, 8.299, 22.495], [4.094, 0.646, 14.02], [4.153, 3.0, 20.555], [2.405, 9.665, 21.03], [6.86, 6.069, 12.991], [7.309, 3.401, 16.467], [8.072, 6.335, 17.378], [0.711, 4.386, 16.618], [6.507, 10.857, 17.284], [9.408, 0.604, 22.556], [5.907, 5.852, 22.558], [9.365, 8.964, 18.78], [1.01, 9.367, 16.605], [7.557, 8.016, 18.388], [2.402, 0.602, 22.559], [5.214, 1.678, 12.406], [7.656, 5.531, 20.743], [0.659, 8.253, 20.541], [5.904, 3.045, 22.509], [9.405, 4.416, 21.039], [2.803, 7.155, 18.152], [10.04, 7.395, 15.241], [7.93, 1.117, 18.381], [2.97, 1.828, 15.032], [5.04, 7.22, 13.164], [5.29, 9.255, 14.243], [8.119, 0.967, 15.974], [7.756, 4.7, 13.337], [8.323, 1.726, 13.634], [7.054, 8.903, 16.478], [6.036, 5.39, 16.846], [6.619, 3.635, 13.945], [7.313, 2.083, 15.081], [4.628, 9.405, 16.727]]}, "run_times": ["melt and quench of 2 cells with the learned potential PET-MAD, 64 runs (156 atoms): 1,928 to 7,287 s each on 4 vCPUs (AMD EPYC, Intel Xeon).", "r²SCAN relaxation, 128 runs (156 atoms): 80 to 894 s each on 16 vCPUs (AMD EPYC, Intel Xeon).", "HSE06 single point, 4 runs (156 atoms): 507 to 569 s each on 16 vCPUs (AMD EPYC)."]}